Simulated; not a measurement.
{"formula": "Ta2CTeS", "space_group": "P3m1", "property": "optical response and colour of a metal", "method": {"name": "r²SCAN+rVV10", "program": "dft", "known_error": "In our tests on 21 metals, its reflectance near 633 nm missed the measured one by 4 percentage points in the median, but by 19 to 28 in copper, TiN and AuAl₂, and in an earlier test by 38 in VN."}, "notes": ["The spectrum is that of independent particles, without local fields or spin–orbit coupling. The free electrons' damping isn't calculated, but taken as 0.1 eV. The transitions between bands are smeared by 0.1 eV, and their lifetimes, which would smooth peaks and dips, are left out.", "Local fields would change ε most for light polarised perpendicular to its layers.", "The lowest plasmon is taken as the first energy at which ε₁ rises through zero with an ε₂ under 2, or under 5 if that zero is sharp. The strongest peak of energy loss can lie far higher. Over 8 eV ε₁ often grazes zero, so the plasmon can be many eV wide, and another zero could have counted. Its energy hasn't been tested against measurement."], "structure": {"cell": {"a": 3.336, "c": 9.148}, "sites": [["Ta", "1a", 0, 0, 0], ["Ta", "1b", "1/3", "2/3", 0.2482], ["C", "1c", "2/3", "1/3", 0.1286], ["Te", "1a", 0, 0, 0.4749], ["S", "1b", "1/3", "2/3", 0.8272]], "relaxed_in": "r²SCAN+rVV10", "starting_structure": "a calculated one from the Open Quantum Materials Database"}, "values": {"unscreened_plasma_energy_of_free_electrons_eV": 2.2, "least_unscreened_plasma_energy_over_polarisations_eV": 0.62, "polarisation_of_plasmon_and_onset": "across c", "lowest_plasmon_eV": 21.28, "interband_onset_eV": null, "reflectance_percent": {"450 nm": 33, "550 nm": 51, "633 nm": 42, "650 nm": 43}, "permittivity_at_633_nm": {"ε1": 7.6, "ε2": 9.8}, "dip_in_reflectance": {"wavelength_nm": 460, "reflectance_percent": 32}, "interband_ε2": {"0.5 eV": 48, "0.75 eV": 41, "1 eV": 30, "1.25 eV": 30, "1.5 eV": 17, "2 eV": 11, "3 eV": 14, "5 eV": 11}, "colour_CIELAB": {"L*": 74, "a*": -8, "b*": 14, "C*": 16}, "sunlight_absorbed_by_an_opaque_piece_percent": 50, "daylight_through_a_10_nm_film_percent": 30, "width_of_hyperbolic_range_eV": 0.0, "absorption_of_a_small_sphere_in_water_um2_per_um3": {"400 to 700 nm": 14, "700 to 1350 nm": 4.2}, "mean_interband_ε2_from_800_to_2500_nm": 33}, "ground_state": {"method": "r²SCAN+rVV10", "program": "dft", "energy_above_hull_meV_per_atom": 0, "magnetic_order": "none"}, "notes_on_the_results": {"notes": ["A reflectance is a flat surface's at normal incidence, and the colour is that of its mirror reflection in daylight. They and ε are means over polarisations. The film is free-standing, and the sunlight is AM1.5G. The sphere is far smaller than the wavelength, and a value for a range is a mean over photon energy. The dip is the lowest clear local minimum from 390 to 750 nm, and its place is only rough.", "The crystal is so anisotropic that the film is calculated from the whole tensor of ε, and not from its mean. The film's value is the daylight that passes through flat grains which are much wider than the wavelength, averaged over all their orientations, for unpolarised light that falls face on. A single crystal 10 nm thick would pass 28 to 33%, depending on its orientation. A film whose grains are far smaller than its thickness would pass 31%, by Bruggeman's effective medium. We haven't tested either model of the grains against a measured film, and grains of a size between them can give a value outside both.", "The free electrons' plasma energy is 2.20 eV (2.7 across c and 0.6 along c). The plasmon is given for light polarised across c, where the crystal conducts best. That polarisation's ε₁ first rises through zero at 0.27 eV, but with an ε₂ of 45 that is too damped to count as a plasmon. The lowest zero that is sharp, or has little loss, is the plasmon at 21.28 eV.", "Up to 8 eV, the mean ε₂ of the transitions between bands has local peaks of 47 at 0.6 eV, 14 at 2.2 eV and 17 at 3.2 eV. For light polarised across c, the ε₂ of the transitions between bands is already over 1 at 0.3 eV, the lowest energy that is looked at, so no onset is given. A clear window, in which it stays under 1 just above the plasmon, is looked for only where the plasmon lies under 5 eV.", "At 633 nm, depending on the polarisation, it reflects 43% across c and 40% along c, a contrast of 2 points by the unrounded values.", "Between 0.5 and 5 eV, a small sphere of it in water absorbs with its most prominent peak at 2.49 eV, where its cross-section for each volume is 24 μm² per μm³ and ε is −1.0 + 7.2i for the polarisation that absorbs most. By 5 eV that cross-section has risen further, to 40. The sphere's plasmon needs ε₁ near −3.5 and a small ε₂.", "From 1.20 eV to 1.90 eV, ε₁ is negative for one polarisation and positive for another, and that is the widest of several such stretches. But to count as hyperbolic it has to be larger in size than ε₂ in both, and no such range is 0.05 eV wide. Within that stretch it comes nearest at 1.64 eV, where ε is −8.5 + 17i across c and 16 + 5.5i along c."]}, "run_times": {"this_property": ["r²SCAN+rVV10 single point with independent-particle optics (5 atoms, 845 k-points, 37 empty bands, k·p interpolation between the k-points): 29 min on 4 vCPUs (AMD EPYC)."]}}